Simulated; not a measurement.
{"formula": "Pd2Au3Sn8", "space_group": "P2/m", "property": "Mössbauer parameters", "of": {"nucleus": "197Au"}, "method": {"name": "r²SCAN", "program": "dft", "known_error": "Those of linear gold(I) were 11 to 38% too small, and those of square-planar gold(III) up to 1.9 mm/s off, most of all where the measured one is near zero."}, "notes": ["Spin–orbit coupling is left out, which can move the gradients at and beside Au and Sn. In our tests it moved some heavy elements' by next to nothing, and Bi's in Bi₂Se₃ by over half.", "The line was fitted to shifts from −1.47 to +2.45 mm/s, so one outside that range may be further off.", "The remaining notes are on the crystal's structure and ground state.", "r²SCAN puts grey tin, the reference for Sn, about 0.1 eV per atom too far below white tin, the metal (against the real difference in Mehl et al., arXiv:2010.07168). So a metal's formation energy can be about 0.1 eV too high for each Sn atom, as our fit to measured intermetallics also finds, with a wide scatter. That changes its energy above the hull only where elemental Sn is a competing phase."], "caution": "Some of these results are doubtful; see the notes after them.", "structure": {"cell": {"a": 8.878, "b": 4, "c": 8.891, "beta": 102.26}, "sites": [["Pd", "2m", 0.2521, 0, 0.2549], ["Au", "1a", 0, 0, 0], ["Au", "2n", 0.2512, 0.5, 0.7383], ["Sn", "2m", 0.0291, 0, 0.6723], ["Sn", "2m", 0.4708, 0, 0.8256], ["Sn", "2n", 0.2232, 0.5, 0.0393], ["Sn", "2n", 0.3314, 0.5, 0.4567]], "relaxed_in": "r²SCAN", "starting_structure": "a calculated one from the Alexandria database"}, "values": {"sites": {"Au1": {"isomer_shift_mm_per_s": null, "quadrupole_splitting_mm_per_s": -2.65, "Vzz_1e21_V_per_m2": -24.0, "asymmetry": 0.52, "Vzz_axis": "towards a neighbouring Pd"}, "Au2": {"isomer_shift_mm_per_s": null, "quadrupole_splitting_mm_per_s": 0.99, "Vzz_1e21_V_per_m2": 9.33, "asymmetry": 0.09, "Vzz_axis": "along b"}}}, "ground_state": {"method": "r²SCAN", "program": "dft", "energy_above_hull_meV_per_atom": 31, "magnetic_order": "none"}, "notes_on_the_results": {"notes": ["The parameters are for atoms at rest. Velocities are for the γ ray of 77.3 keV. The splitting has the sign of eQVzz, for the ground level's tabulated quadrupole moment Q of +547 mb (Stone, IAEA, INDC(NDS)-0833, 2021). A site's number counts its element's sites in the structure's order.", "At Au1 the isomer shift comes out as +3.42 mm/s.", "At Au2 the isomer shift comes out as +4.22 mm/s.", "At Au2, a coarser mesh of k-points changes the quadrupole splitting by 0.08 mm/s.", "By Löwdin's projections in the DFT code, Au1's d orbitals hold 9.62 electrons, and dxy + dx²−y² − (dxz + dyz)/2 − dz² is +0.01, with z along the axis of Vzz; Au2's d orbitals hold 9.55 electrons, and dxy + dx²−y² − (dxz + dyz)/2 − dz² is −0.01, with z along the axis of Vzz. These counts move charge from anions to cations, so they compare only between sites with like neighbours, and to about 0.03 electron. A positive imbalance makes Vzz more positive, but uneven p orbitals, which aren't counted, often outweigh it.", "The isomer shift is against a source in Pt, from the density at the nucleus by a straight line that is fitted to the measured shifts of 12 sites. It misses those by nearly a fifth of their range, so the shift isn't given as a value."]}, "run_times": {"this_property": ["r²SCAN single point with electric field gradients (13 atoms, 576 k-points): 57 s on 16 vCPUs (Intel Xeon).", "r²SCAN single point with electric field gradients on a coarser k-mesh as a check (13 atoms, 294 k-points): 64 s on 4 vCPUs (Intel Xeon).", "r²SCAN single point (13 atoms, 294 k-points): 25 s on 16 vCPUs (AMD EPYC).", "Together these used 26 vCPU-minutes."]}}